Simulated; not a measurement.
{"formula": "La2Cu4AlSn3", "space_group": "P-4m2", "property": "relaxed structure and formation energy", "method": {"name": "r²SCAN", "program": "dft", "known_error": "On alloys and other crystals with few anions or none in our tests, it missed measured formation enthalpies by 0.05 eV per atom and volumes by 1.5% on average. Its competing phases and elements may have used any of our builds. Put on one zero, their energies agreed within 0.13 meV per atom in nine of ten, but about one magnetic run in fifty ended in another state."}, "notes": ["A learned potential took the relaxation's first steps, and DFT finished it. No distortion of lower symmetry was looked for, except any that an order of spins or orbitals brings, so the crystal may be unstable against one.", "The values with spin–orbit coupling rest on a further run, with no atom moved. All the others leave it out.", "The hull is built from a list of measured and predicted phases of these elements, in the same method. Most of those were relaxed by a learned potential and then loosely by DFT, which in a few left the potential's cell as it was.", "In our tests the cohesive energies of 22 transition metals missed by 0.4 eV per atom on average, and a compound carries its elements' errors in proportion.", "The states at the Fermi level are averaged over about 0.1 eV.", "A label such as Cu1 counts that element's sites, in the structure's order.", "The formation energy is relative to double hcp La, fcc Cu, fcc Al and grey Sn.", "Our list of phases has no other structure of this formula, so none was compared.", "r²SCAN puts grey tin, the reference for Sn, about 0.1 eV per atom too far below white tin, the metal (against the real difference in Mehl et al., arXiv:2010.07168). So a metal's formation energy can be about 0.1 eV too high for each Sn atom, as our fit to measured intermetallics also finds, with a wide scatter. That changes its energy above the hull only where elemental Sn is a competing phase."], "structure": {"cell": {"a": 4.4, "c": 10.667}, "sites": [["La", "2g", 0, 0.5, 0.246], ["Cu", "1a", 0, 0, 0], ["Cu", "1b", 0.5, 0.5, 0], ["Cu", "2g", 0, 0.5, 0.6281], ["Al", "1c", 0.5, 0.5, 0.5], ["Sn", "1d", 0, 0, 0.5], ["Sn", "2g", 0, 0.5, 0.8698]], "relaxed_in": "r²SCAN", "before_relaxation": {"source": "a calculated one from the Alexandria database", "space_group": "P-4m2", "cell": {"a": 4.424, "c": 10.738}, "sites": [["La", "2g", 0, 0.5, 0.2471], ["Cu", "1a", 0, 0, 0], ["Cu", "1b", 0.5, 0.5, 0], ["Cu", "2g", 0, 0.5, 0.6284], ["Al", "1c", 0.5, 0.5, 0.5], ["Sn", "1d", 0, 0, 0.5], ["Sn", "2g", 0, 0.5, 0.8689]]}}, "values": {"formation_energy_eV_per_atom": -0.506, "energy_above_hull_meV_per_atom": 13, "cohesive_energy_eV_per_atom": 4.19, "band_gap_eV": 0.0, "states_at_fermi_level_per_eV_per_atom": 0.39, "unenhanced_sommerfeld_coefficient_mJ_per_K2_per_mol_of_atoms": 0.92, "density_g_per_cm3": 7.36, "volume_Å3_per_atom": 20.65, "magnetic_order": "none", "formation_energy_with_spin_orbit_eV_per_atom": -0.506, "band_gap_with_spin_orbit_eV": 0.0, "states_at_fermi_level_with_spin_orbit_per_eV_per_atom": 0.39, "dimensions_of_bonding": 3, "is_polar": false, "nearest_neighbours_Å": {"Cu–Sn": 2.58, "Cu–Al": 2.59, "La–Sn": 3.35}, "neighbours": {"La": "6 Sn (4 at 3.35 and 2 at 3.49 Å), 8 Cu (4 at 3.39 and 4 at 3.42 Å) and 2 Al at 3.49 Å [1 more Sn at 4.01 Å]", "Cu1 and Cu2": "4 Sn at 2.60 Å, 4 Cu at 3.11 Å and 4 La at 3.42 Å", "Cu3": "3 Sn (1 at 2.58 and 2 at 2.59 Å), 2 Al at 2.59 Å and 4 La at 3.39 Å", "Al": "4 Cu at 2.59 Å, 4 Sn at 3.11 Å and 4 La at 3.49 Å [distorted cuboctahedron]", "Sn1": "4 Cu at 2.59 Å, 4 Al at 3.11 Å and 4 La at 3.49 Å [distorted cuboctahedron]", "Sn2": "5 Cu (1 at 2.58 and 4 at 2.60 Å) and 4 La at 3.35 Å [1 more La at 4.01 Å]"}, "lowest_mixture_of_other_formulas": [{"formula": "La3Cu2Sn4", "space_group": "C2/m", "share_of_atoms": 0.381, "formation_energy_eV_per_atom": -0.714, "structure_is_from": "Alexandria"}, {"formula": "LaCu2Sn2", "space_group": "P4/nmm", "share_of_atoms": 0.327, "formation_energy_eV_per_atom": -0.501, "structure_is_from": "the Materials Project"}, {"formula": "Cu9Al4", "space_group": "P-43m", "share_of_atoms": 0.2, "formation_energy_eV_per_atom": -0.23, "structure_is_from": "the Materials Project"}, {"formula": "LaCu6Al5", "space_group": "Fddd", "share_of_atoms": 0.092, "formation_energy_eV_per_atom": -0.406, "structure_is_by_analogy": true}], "energy_above_that_mixture_meV_per_atom": 13}, "notes_on_the_results": {"notes": ["No lower state came from starting with parallel or opposed spins."]}, "run_times": {"relaxation_and_ground_state": ["The learned potential PET-MAD, first guess at the structure, which DFT may not use (10 atoms): 15 s on 4 vCPUs (Intel Xeon).", "r²SCAN single point, 8 runs (10 atoms): from 15 s (196 k-points, light settings) to 45 s (192 k-points, spin-polarised, light settings) on 4 vCPUs (AMD EPYC), summing to 3.4 min.", "r²SCAN single point, 4 runs (20 atoms, spin-polarised, light settings): from 20 s (98 k-points) to 29 s (96 k-points) on 16 vCPUs (AMD EPYC), summing to 1.7 min.", "r²SCAN relaxation (10 atoms, 196 k-points, 5 steps): 12 s on 16 vCPUs (AMD EPYC).", "r²SCAN single point with band energies (10 atoms, 256 k-points, bands at 121 k-points): 14 s on 16 vCPUs (AMD EPYC).", "r²SCAN single point with density of states (10 atoms, 147 k-points, 1,176-point k-mesh for the density of states): 11 s on 16 vCPUs (AMD EPYC).", "r²SCAN+SOC single point with density of states (10 atoms, 147 k-points, 1,176-point k-mesh for the density of states): 44 s on 16 vCPUs (AMD EPYC).", "Together these used 63 vCPU-minutes."]}}